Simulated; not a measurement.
{"formula": "Zn2GaPN4", "space_group": "I-4", "property": "refractive index and optical absorption", "method": {"name": "r²SCAN by independent particles, moved to HSE06's gap, without excitons, local fields, phonons or spin–orbit coupling", "program": "dft", "known_error": "In our tests on 54 crystals with direct gaps over 1.2 eV, it missed the refractive index measured below the gap by 3% on average, while Abbe numbers were about a quarter too high, and absorption near the edge was often only half the measured."}, "notes": ["The onsets share the error of HSE06's gap. In our tests on 150 semiconductors to which it gave 1 to 4 eV, HSE06 missed the measured gap by 0.3 eV on average, and was up to about 1 eV too narrow in ionic ones.", "The remaining notes are on the crystal's structure and ground state.", "The gap in r²SCAN is typically 20 to 30% too narrow, by our tests."], "caution": "The crystal's structure or ground state is in some doubt; see the notes after the results.", "structure": {"cell": {"a": 4.471, "c": 8.479}, "sites": [["Zn", "2a", 0, 0, 0], ["Zn", "2c", 0, 0.5, 0.25], ["Ga", "2b", 0, 0, 0.5], ["P", "2d", 0, 0.5, 0.75], ["N", "8g", 0.2047, 0.2784, 0.6363]], "relaxed_in": "r²SCAN", "starting_structure": "a calculated one from the Alexandria database"}, "values": {"refractive_index_at_long_wavelengths": 2.17, "electronic_permittivity": 4.7, "refractive_index_at_589_nm": 2.21, "refractive_index_at_589_nm_by_polarisation": {"across c": 2.22, "along c": 2.21}, "birefringence_at_long_wavelengths": 0.007, "birefringence_at_589_nm": 0.008, "abbe_number": 36, "onset_of_direct_absorption_at_1_per_μm_eV": 4.45, "onset_above_band_gap_eV": 0.56, "onset_of_direct_absorption_at_10_per_μm_eV": 5.39, "direct_absorption_at_589_nm_per_μm": 0, "efficiency_of_an_ideal_solar_cell_0.5_μm_thick_by_direct_absorption_percent": 0.0}, "ground_state": {"method": "r²SCAN", "program": "dft", "energy_above_hull_meV_per_atom": 12, "magnetic_order": "none"}, "notes_on_the_results": {"notes": ["Every transition is moved up by 1.03 eV, which makes the least direct gap 4.41 eV, as in HSE06. The band gap in HSE06 is 3.88 eV, and without phonons nothing is absorbed between the two.", "The transition across r²SCAN's least direct gap, at Γ, is allowed: its Kane energy 2|p|²/m is 5.4 eV, as a mean over polarisations (8.1 across c and 0.00 along c). That is summed over the 2 transitions within about 0.03 eV of the lowest. Another strong transition lies only 0.08 eV higher, and isn't counted.", "The polarisations' onsets lie close together: their spread, from where one reaches 1 per μm to where all do, is 0.06 eV.", "The remaining notes are on the crystal's structure and ground state.", "The crystal lies 12 meV per atom above another structure of this formula, one from our own calculations in space group Pc."]}, "run_times": {"this_property": ["HSE06 single point with band energies (8 atoms, 5×5×5 k-mesh, bands at 3 k-points): 20 s on 16 vCPUs (Intel Xeon).", "r²SCAN single point with independent-particle optics, 2 runs (8 atoms, 200 k-points): 6 s (1 k-point for the optics, 13 empty bands) and 71 s (21 empty bands) on 4 vCPUs (AMD EPYC).", "Together these used 10 vCPU-minutes."]}}